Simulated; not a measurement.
{"formula": "LiRhIn2", "space_group": "Fm-3m", "property": "surface energy and work function", "of": {"face": "(1 1 1)", "terminations": ["Li, with In at 0.93 Å beneath it as cut", "In, with Rh at 0.93 Å beneath it as cut"]}, "method": {"name": "r²SCAN on a slab", "program": "dft", "known_error": "In our r²SCAN tests, work functions were 0.2 eV too low on average and up to 0.7 (37 faces of 16 crystals), and five elements' mean surface energies within 21% of measurement; compounds' are untested."}, "notes": ["The surface stress is rough: in our test on one face of a metal, it went from 0.8 to 1.9 N/m with the mesh and the thickness.", "The cut breaks 22.1 Li–In (2.80 Å), 16.6 In–In (3.23 Å), 16.6 Li–Rh (3.23 Å) and 11.1 Rh–In (2.80 Å) bonds per nm², for the two new faces together.", "The slab's two sides differ, so its energy and stress are their means, and any pair of numbers is in the order of the terminations.", "The slab is bare and stoichiometric. A learned potential (PET-OMat) chose its cut and starting positions, from which r²SCAN relaxed it, with its middle held. A reconstruction may have been missed, and no other thickness was tried."], "values": {"mean_surface_energy_J_per_m2": 0.93, "work_function_eV": [3.02, 4.27], "mean_tensile_surface_stress_averaged_over_directions_N_per_m": 1.7, "outer_atoms_move_out_from_slab_middle_A": [{"Li": 0.01}, {"In": 0.02}]}, "structure": {"cell": {"a": 6.463}, "sites": [["Li", "4a", 0, 0, 0], ["Rh", "4b", 0.5, 0.5, 0.5], ["In", "8c", 0.25, 0.25, 0.25]], "relaxed_in": "r²SCAN", "starting_structure": "a calculated one from the Materials Project", "slab": {"atoms": 16, "thickness_A": 14.9, "surface_cell": {"a": 4.57, "b": 4.57, "gamma": 120.0}}}, "ground_state": {"method": "r²SCAN", "program": "dft", "energy_above_hull_meV_per_atom": 0, "magnetic_order": "none"}, "notes_on_the_results": {"notes": ["Another cut of this face gives 0.91 J/m²."]}, "run_times": {"this_property": ["The learned potential PET-OMat, first guess at the structure, which DFT may not use (4 atoms): 11 s on 4 vCPUs (Intel Xeon).", "The learned potential PET-OMat, screening and relaxations of candidate slabs, 3 runs (at most 112 atoms): from 18 s (1 face) to 71 s (8 faces) on 16 vCPUs, summing to 2.0 min.", "r²SCAN relaxation in a fixed cell, 2 runs (cell with vacuum): 22 s (16 atoms, 64 k-points, 4 steps) and 27 s (32 atoms, 40 k-points, 5 steps) on 16 vCPUs.", "r²SCAN single point, 4 runs: from 24 s (4 atoms, 2,592 k-points) to 2.0 min (4 atoms, 3,132 k-points) on 4 vCPUs, summing to 4.0 min.", "r²SCAN single point (32 atoms, 84 k-points, cell with vacuum): 4 s on one H100 GPU.", "r²SCAN relaxation in a fixed cell, 3 runs (cell with vacuum): from 29 s (20 atoms, 64 k-points, 4 steps) to 97 s (40 atoms, 32 k-points, 5 steps) on 16 vCPUs, summing to 3.2 min.", "r²SCAN single point, 4 runs: from 27 s (8 atoms, 1,512 k-points) to 2.3 min (40 atoms, 72 k-points, cell with vacuum) on 16 vCPUs (Intel Xeon), summing to 3.9 min.", "r²SCAN single point (4 atoms, 3,024 k-points): 25 s on 4 vCPUs (Intel Xeon).", "Together these used 2.9 vCPU-hours and 4 s of an H100.", "These runs were for 5 cuts of its faces together."]}}